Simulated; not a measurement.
{"formula": "ThOI", "space_group": "R-3m", "property": "band gap", "method": {"name": "HSE06, without phonons or spin–orbit coupling, but for the values that name the coupling", "program": "dft", "known_error": "In our tests on 27 semiconductors to which it gave under 1 eV, HSE06 missed the measured gap by 0.2 eV on average."}, "notes": ["HSE06's band edges were sought on its k-mesh, at points where the ground state's bands lie at or near their edges, and where its own levels pointed to a narrower gap. So a place that symmetry doesn't fix is usually taken from those bands, and is only rough.", "The change that spin–orbit coupling makes to the gap is from HSE06 made self-consistent with it.", "Coordinates of k are in the reciprocal axes of the conventional cell."], "structure": {"cell": {"a": 4.097, "c": 32.559}, "sites": [["Th", "6c", 0, 0, 0.2091], ["O", "6c", 0, 0, 0.1375], ["I", "6c", 0, 0, 0.3867]], "relaxed_in": "r²SCAN+rVV10", "starting_structure": "a calculated one from the Alexandria database"}, "values": {"band_gap_eV": 0.98, "gap_type": "indirect", "valence_top_at": "near k = (0.29, 0, 0.7)", "conduction_bottom_at": "zone-boundary point k = (0, 0, 1.5)", "least_direct_gap_eV": 1.27, "least_direct_gap_at": "zone-boundary point k = (0, 0, 1.5)", "band_gap_with_spin_orbit_eV": 0.98, "least_direct_gap_with_spin_orbit_eV": 1.25}, "ground_state": {"method": "r²SCAN+rVV10", "program": "dft", "energy_above_hull_meV_per_atom": 3, "band_gap_eV": 0.66, "band_gap_with_spin_orbit_eV": 0.66, "magnetic_order": "none"}, "run_times": {"this_property": ["HSE06 single point with band energies, 2 runs (6 atoms): 13 s (25 k-points, bands at 2 k-points) and 30 s (100 k-points, bands at 5 k-points) on 16 vCPUs (Intel Xeon).", "HSE06+SOC single point with band energies (6 atoms, 25 k-points, bands at 2 k-points): 1.8 min on 16 vCPUs (Intel Xeon).", "Together these used 41 vCPU-minutes."]}}